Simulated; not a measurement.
{"formula": "ZrRuTe", "space_group": "F-43m", "property": "band gap under pressure", "method": {"name": "r²SCAN, from cells of slightly less and more volume with the shape and atoms relaxed, at 0 K", "program": "dft", "known_error": "In our tests of r²SCAN on nine mostly stiff crystals without moments, the gap's dE/d ln V was on average 1.0 eV from the measured one and its dE/dP 7 meV per GPa, though a soft crystal's error per GPa can be many times that."}, "notes": ["The slopes leave out spin–orbit coupling, which can change them.", "The remaining notes are on the crystal's structure and ground state.", "The gap in r²SCAN is typically 20 to 30% too narrow, by our tests."], "caution": "Some of these results are doubtful; see the notes after them.", "structure": {"cell": {"a": 6.292}, "sites": [["Zr", "4a", 0, 0, 0], ["Ru", "4c", 0.25, 0.25, 0.25], ["Te", "4b", 0.5, 0.5, 0.5]], "relaxed_in": "r²SCAN", "starting_structure": "a calculated one from the Open Quantum Materials Database"}, "values": {"gap_slope_with_pressure_meV_per_GPa": null, "gap_slope_with_log_volume_eV": null, "least_direct_gap_slope_with_log_volume_eV": -8.14, "hydrostatic_bulk_modulus_GPa": 151}, "ground_state": {"method": "r²SCAN", "program": "dft", "energy_above_hull_meV_per_atom": 0, "band_gap_eV": 1.39, "band_gap_with_spin_orbit_eV": 1.39, "magnetic_order": "none"}, "notes_on_the_results": {"notes": ["With 2% less and more volume (steps of 0.02 in ln V), and the shape and atoms relaxed, the pressure changes by +3.16 and −2.88 GPa, which is a bulk modulus of 151 GPa.", "The r²SCAN gap changes by +51 meV when squeezed and by −144 meV when stretched. Those make no single slope, as the bottom of the conduction bands moves to another k-point when squeezed. The squeezed side alone gives a dE/d ln V of −2.55 eV and the stretched side −7.20, and neither counts as a result.", "The least direct gap changes by +165 meV when squeezed and by −160 meV when stretched, so its dE/d ln V is −8.14 eV and its dE/dP is 54.0 meV per GPa."]}, "run_times": {"this_property": ["r²SCAN relaxation in a fixed cell, 3 runs (3 atoms, 9×9×9 k-mesh, 1 step): 7 to 8 s each on 4 vCPUs (AMD EPYC), summing to 22 s.", "r²SCAN single point with band energies, 3 runs (3 atoms, 5×5×5 k-mesh): from 5 s to 6 s (both of those: bands at 33 k-points) on 4 vCPUs (AMD EPYC), summing to 17 s.", "Together these used 2.6 vCPU-minutes."]}}